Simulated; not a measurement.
{"formula": "FrPb(CO3)F", "space_group": "P-6m2", "property": "refractive index and optical absorption", "method": {"name": "r²SCAN by independent particles, moved to HSE06's gap, without excitons, local fields, phonons or spin–orbit coupling", "program": "dft", "known_error": "In our tests on 54 crystals with direct gaps over 1.2 eV, it missed the refractive index measured below the gap by 3% on average, while Abbe numbers were about a quarter too high, and absorption near the edge was often only half the measured."}, "notes": ["Local fields, which are strong in a molecule or a molecular ion, would lower the index most along its bonds, and can halve the birefringence, though they hardly changed a carbonate's. If p, d or f levels of Pb form a band edge, spin–orbit coupling mixes them, which can brighten a weak or forbidden transition, though not one that parity forbids, and can shrink the spread between polarisations.", "The onsets share the error of HSE06's gap. In our tests on ten halides of Tl or Pb, HSE06 without spin–orbit coupling missed the measured gap by 0.3 eV on average, either way.", "In our tests on five halides of Tl or Pb, HSE06's gap with the coupling was 0.4 to 1.0 eV narrower than the measured one.", "The remaining notes are on the crystal's structure and ground state.", "Nearly all the compounds of Fr from which the hull is built are copies of like elements' compounds, so a missing competing phase is likelier than usual.", "The gap in r²SCAN is typically 20 to 30% too narrow, by our tests.", "With spin–orbit coupling a gap in r²SCAN is usually too narrow, so it needn't be nearer the real one than the gap without."], "caution": "Some of these results are doubtful; see the notes after them.", "values": {"refractive_index_at_long_wavelengths": 1.8, "electronic_permittivity": 3.22, "refractive_index_at_589_nm": 1.83, "refractive_index_at_589_nm_by_polarisation": {"across c": 1.87, "along c": 1.74}, "birefringence_at_long_wavelengths": 0.119, "birefringence_at_589_nm": 0.128, "abbe_number": 33, "onset_of_direct_absorption_at_1_per_μm_eV": 5.34, "onset_above_band_gap_eV": 0.74, "onset_of_direct_absorption_at_10_per_μm_eV": 5.45, "direct_absorption_at_589_nm_per_μm": 0, "efficiency_of_an_ideal_solar_cell_0.5_μm_thick_by_direct_absorption_percent": 0.0}, "structure": {"cell": {"a": 5.444, "c": 5.059}, "sites": [["Fr", "1a", 0, 0, 0], ["Pb", "1d", "1/3", "2/3", 0.5], ["C", "1f", "2/3", "1/3", 0.5], ["O", "3k", 0.8033, 0.1967, 0.5], ["F", "1c", "1/3", "2/3", 0]], "relaxed_in": "r²SCAN", "starting_structure": "a guess, made by putting other elements into another crystal's structure, with its cell estimated from like compounds, by learned potentials and a fit to DFT's volumes"}, "ground_state": {"method": "r²SCAN", "program": "dft", "energy_above_hull_meV_per_atom": 0, "magnetic_order": "none"}, "notes_on_the_results": {"notes": ["Every transition is moved up by 1.01 eV, which makes the least direct gap 5.10 eV, as in HSE06. The band gap in HSE06 is 4.60 eV, and without phonons nothing is absorbed between the two.", "The transition across r²SCAN's least direct gap, at A, is forbidden or nearly so: its Kane energy 2|p|²/m is under 0.01 eV. The first transition at that point whose mean Kane energy is 1 eV or more lies 0.98 eV higher.", "Some polarisation reaches 1 per μm at 5.33 eV, and at 5.63 eV all of them do, a spread of 0.30 eV. By axis, it is first reached at 5.63 eV across c and 5.33 eV along c.", "Up to 12 eV, the mean ε₂, smoothed by 0.1 eV, has 5 peaks, of which the lowest in energy and the most prominent are 5.5 at 6.4 eV, 3.6 at 7.8 eV, 3.5 at 8.8 eV and 2.3 at 9.5 eV.", "Spin–orbit coupling, which is left out, narrows the least direct gap by 1.06 eV, and may move the onsets by as much."]}, "run_times": {"this_property": ["HSE06 single point with band energies (7 atoms, 4×4×4 k-mesh, bands at 2 k-points): 12 s on 16 vCPUs (Intel Xeon).", "r²SCAN single point with independent-particle optics, 2 runs (7 atoms, 150 k-points): 21 s (1 k-point for the optics, 15 empty bands) and 3.1 min (27 empty bands, k·p interpolation between the k-points) on 4 vCPUs (Intel Xeon).", "Together these used 17 vCPU-minutes."]}}